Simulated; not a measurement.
{"formula": "TiV2Cr", "space_group": "Immm", "property": "relaxed structure and formation energy", "method": {"name": "r²SCAN", "program": "dft", "known_error": "On magnetic metals in our tests, it missed measured formation enthalpies by 0.08 eV per atom and volumes by 2% on average. Its competing phases and elements may have used any of our builds. Put on one zero, their energies agreed within 0.13 meV per atom in nine of ten, but about one magnetic run in fifty ended in another state."}, "notes": ["A learned potential took the relaxation's first steps, and DFT finished it. No distortion of lower symmetry was looked for, except any that an order of spins or orbitals brings, so the crystal may be unstable against one.", "The hull is built from a list of measured and predicted phases of these elements, in the same method. Most of those were relaxed by a learned potential and then loosely by DFT, which in a few left the potential's cell as it was.", "In our tests the cohesive energies of 22 transition metals missed by 0.4 eV per atom on average, and a compound carries its elements' errors in proportion.", "The states at the Fermi level are averaged over about 0.1 eV.", "The formation energy is relative to ω-Ti (lower in r²SCAN than its usual form), bcc V and antiferromagnetic bcc Cr.", "Our list of phases has no other structure of this formula, so none was compared.", "r²SCAN puts the magnetic metals Cr, Fe and Co too low in energy beside many of their compounds, so one that has been made can seem unstable, most of all where that element is among its competing phases. In our tests, the formation energies of CoSb, Co₂P, Zr₂Co, HfCo₂, FeGe, FeSi and Cr₃Si lay about 0.1 to 0.2 eV per atom above measured ones, but those of Pt's alloys with Cr or Fe (CrPt₃, FePt, FePt₃ and Fe₃Pt) lay about as far below.", "r²SCAN can give a metal moments that are too large, or that the real one lacks, and can choose the wrong order."], "values": {"formation_energy_eV_per_atom": 0.052, "energy_above_hull_meV_per_atom": 65, "cohesive_energy_eV_per_atom": 4.33, "band_gap_eV": 0.0, "states_at_fermi_level_per_eV_per_atom": 1.09, "unenhanced_sommerfeld_coefficient_mJ_per_K2_per_mol_of_atoms": 2.57, "density_g_per_cm3": 5.94, "volume_Å3_per_atom": 14.1, "magnetic_order": "antiferromagnetic", "kind_of_order_is_decided_in_this_method": true, "net_moment_μB_per_formula_unit": 0.0, "dimensions_of_bonding": 3, "is_polar": false, "nearest_neighbours_Å": {"V–Cr": 2.49, "Ti–Cr": 2.65}, "neighbours": {"Ti": "4 Cr at 2.65 Å, 8 V (4 at 2.75 and 4 at 2.94 Å) and 2 Ti at 3.04 Å", "V": "4 Cr (2 at 2.49 and 2 at 3.16 Å), 6 V (4 at 2.67 and 2 at 3.04 Å) and 4 Ti (2 at 2.75 and 2 at 2.94 Å)", "Cr": "8 V (4 at 2.49 and 4 at 3.16 Å), 4 Ti at 2.65 Å and 2 Cr at 3.04 Å"}, "lowest_mixture_of_other_formulas": [{"formula": "TiV2", "space_group": "I4/mmm", "share_of_atoms": 0.75, "formation_energy_eV_per_atom": -0.016, "structure_is_from": "Alexandria"}, {"formula": "Cr", "share_of_atoms": 0.25}], "energy_above_that_mixture_meV_per_atom": 65}, "structure": {"cell": {"a": 3.041, "b": 4.352, "c": 8.521}, "sites": [["Ti", "2a", 0, 0, 0], ["V", "4j", 0.5, 0, 0.2684], ["Cr", "2c", 0.5, 0.5, 0]], "relaxed_in": "r²SCAN", "before_relaxation": {"source": "a calculated one, made by putting other elements into a structure from the Materials Project or the Crystallography Open Database and relaxing it with the learned potential PET-OMat", "space_group": "Immm", "cell": {"a": 2.983, "b": 4.31, "c": 8.556}, "sites": [["Ti", "2a", 0, 0, 0], ["V", "4j", 0.5, 0, 0.2702], ["Cr", "2c", 0.5, 0.5, 0]]}}, "run_times": {"relaxation_and_ground_state": ["The learned potential PET-OMat, first guess at the structure, which DFT may not use (4 atoms): 11 s on 4 vCPUs (Intel Xeon).", "r²SCAN single point, 11 runs (spin-polarised): from 15 s (4 atoms, 160 k-points) to 24 min (8 atoms, 288 k-points, light settings) on 4 vCPUs, summing to 42 min.", "r²SCAN relaxation, 6 runs: from 7 s (4 atoms, 648 k-points, 7 steps) to 2.0 min (8 atoms, 288 k-points, spin-polarised, 10 steps) on 4 vCPUs, summing to 7.1 min.", "r²SCAN relaxation, 2 runs (6 steps): 13 s (4 atoms, 3,840 k-points) and 36 s (8 atoms, 1,920 k-points, spin-polarised) on 16 vCPUs (AMD EPYC).", "r²SCAN single point, 19 runs: from 4 s (4 atoms, 640 k-points, light settings) to 1.8 min (8 atoms, 1,920 k-points, spin-polarised) on 4 vCPUs, summing to 7.8 min.", "r²SCAN relaxation, 2 runs (4 atoms, 648 k-points, spin-polarised, 7 steps): 99 s to 5.8 min each on 4 vCPUs.", "r²SCAN single point with band energies (8 atoms, 1,920 k-points, bands at 336 k-points, spin-polarised): 4 s on one H100 GPU.", "Together these used 4.5 vCPU-hours and 4 s of an H100."]}}